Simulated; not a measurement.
{"formula": "NiSO4", "space_group": "P2_1/m", "property": "effective masses", "method": {"name": "r²SCAN+U+rVV10 without spin–orbit coupling or phonons, as the bare bands' conductivity masses, averaged over each edge's carriers at 300 K", "program": "The DFT code and BoltzTraP2 26.3.1"}, "notes": ["The layers lie in the ab plane.", "A carrier's mass is the harmonic mean over directions.", "The distance to the next band is the least at one k-point, among the states within 0.1 eV of the edge.", "The moments are held in their order, which a real crystal may have lost at 300 K. Another order, even of nearly the same energy, can halve or double a heavy mass.", "Values are capped at 50 mₑ. A heavier mass is only rough, and the interpolation's noise can make it far too light.", "These masses can depend strongly on the U, and with the same U two codes differed by a quarter in one of our tests. Real carriers in such a crystal may hop as small polarons, which are left out.", "Coordinates of k are in the reciprocal axes of the conventional cell.", "The remaining notes are on the crystal's structure and ground state.", "In our tests on oxides of divalent Mn or Ni, the gap in r²SCAN with a U was mostly too narrow, by up to 1.8 eV.", "r²SCAN+U+rVV10 can choose the wrong magnetic order, or give one to a crystal that really has none."], "caution": "Some of these results are doubtful; see the notes after them.", "structure": {"cell": {"a": 4.548, "b": 6.551, "c": 4.669, "beta": 99.59}, "sites": [["Ni", "2a", 0, 0, 0], ["S", "2e", 0.3856, 0.25, 0.8233], ["O", "2e", 0.2809, 0.25, 0.1184], ["O", "2e", 0.718, 0.25, 0.857], ["O", "4f", 0.2638, 0.0602, 0.6845]], "relaxed_in": "r²SCAN+U+rVV10 (U = 2.4 eV on Ni)", "starting_structure": "a calculated one from the Open Quantum Materials Database"}, "values": {"electron_mass_mₑ": 13, "electron_masses_by_direction_mₑ": {"at 5° from a": 5.9, "along b": 22, "at 5° from the normal to the ab plane": "over 50"}, "electron_mass_within_layers_mₑ": 9.3, "electron_density_of_states_mass_mₑ": 15, "effective_density_of_conduction_states_at_300_K_per_cm3": 1.4e+21, "conduction_bottom_at": "zone-boundary point k = (0.5, 0.5, −0.5)", "distance_to_the_next_conduction_band_of_its_spin_eV": 0.03, "hole_mass_mₑ": 4.5, "hole_masses_by_direction_mₑ": {"along b": 3.2, "at 7° from [10−1]": 3.9, "at 5° from [101]": 10}, "hole_mass_within_layers_mₑ": 3.9, "hole_density_of_states_mass_mₑ": 5.0, "effective_density_of_valence_states_at_300_K_per_cm3": 2.8e+20, "valence_top_at": "zone-boundary point k = (0, 0, 0.5)", "distance_to_the_next_valence_band_of_its_spin_eV": 0.4}, "ground_state": {"method": "r²SCAN+U+rVV10", "program": "dft", "energy_above_hull_meV_per_atom": 122, "magnetic_order": "antiferromagnetic"}, "notes_on_the_results": {"notes": ["Electrons, whose edge lies at the zone-boundary point k = (0.5, 0.5, −0.5): 5.90 mₑ at 5° from a, 21.6 along b and 120 at 5° from the normal to the ab plane, with a harmonic mean of 13.4. Within the layers the mass runs from 5.93 mₑ along a to 21.6 along b, with a harmonic mean of 9.31. Their density-of-states mass, with all bands and valleys, is 14.6 mₑ. At the edge's own wavevector, the next band of its spin lies 0.13 eV higher. Among the states within 0.1 eV of the edge, that vertical distance falls to about 0.03 eV.", "The remaining notes are on the crystal's structure and ground state.", "The crystal lies 122 meV per atom above another structure of this formula, a measured one (COD 2310561) in space group Cmcm."], "on_the_method": {"known_error": "We have no test on magnets or on bands as narrow as its electrons' and holes', whose masses depend strongly on the functional and the U, and whose real carriers often hop as small polarons."}}, "run_times": {"this_property": ["r²SCAN+U+rVV10 single point with band energies, 4 runs (12 atoms, 288 k-points, spin-polarised): from 15 s (bands at 320 k-points) to 25 s (bands at 304 k-points) on 16 vCPUs, summing to 78 s.", "BoltzTraP2, band interpolation and Boltzmann transport (12 atoms, 8 bands, 461 irreducible k-points): 6 s on 4 vCPUs (AMD EPYC).", "Together these used 21 vCPU-minutes."]}}